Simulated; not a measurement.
{"formula": "SrAu2Zn4", "space_group": "P4_2/mnm", "property": "electric field gradients and quadrupole couplings", "method": {"name": "r²SCAN", "program": "dft", "known_error": "These runs use's own PAW data, which differ from the ground state's."}, "notes": ["The gradients are for atoms at rest. Vzz is the tensor's principal value of largest size. A coupling is the size of eQVzz/h, for the isotope's tabulated quadrupole moment Q (Stone, IAEA, INDC(NDS)-0833, 2021).", "Spin–orbit coupling is left out, which can move the gradients at and beside Au. In our tests it moved some heavy elements' by next to nothing, and Bi's in Bi₂Se₃ by over half."], "caution": "Some of these results are doubtful; see the notes after them.", "values": {"sites": {"Sr": {"Vzz_1e21_V_per_m2": -2.5, "asymmetry": 0.53, "isotope": "87Sr", "quadrupole_coupling_size_MHz": 18.4, "highest_NQR_line_MHz": 3.0}, "Au": {"Vzz_1e21_V_per_m2": 31.5, "asymmetry": 0.06, "Vzz_axis": "at right angles to c", "isotope": "197Au", "quadrupole_coupling_size_MHz": 416, "highest_NQR_line_MHz": 208}, "Zn": {"Vzz_1e21_V_per_m2": 4.0, "asymmetry": 0.21, "isotope": "67Zn", "quadrupole_coupling_size_MHz": 11.8, "highest_NQR_line_MHz": 3.51}}}, "structure": {"cell": {"a": 7.834, "c": 4.264}, "sites": [["Sr", "2a", 0, 0, 0], ["Au", "4f", 0.2826, 0.2826, 0], ["Zn", "8i", 0.1469, 0.5902, 0]], "relaxed_in": "r²SCAN", "starting_structure": "a calculated one from the Alexandria database"}, "ground_state": {"method": "r²SCAN", "program": "dft", "energy_above_hull_meV_per_atom": 8, "magnetic_order": "none"}, "notes_on_the_results": {"notes": ["Among the atoms of Au, Vzz lies along 2 different directions.", "By Löwdin's projections in the DFT code, Au's d orbitals hold 9.73 electrons, and dxy + dx²−y² − (dxz + dyz)/2 − dz² is −0.01, with z along the axis of Vzz. These counts move charge from anions to cations, so they compare only between sites with like neighbours, and to about 0.03 electron. A positive imbalance makes Vzz more positive, but uneven p orbitals, which aren't counted, often outweigh it.", "The gradient at Au is less sure than the known error says. Those of linear gold(I) were 11 to 38% too small, and those of square-planar gold(III) up to 1.9 mm/s off, most of all where the measured one is near zero.", "At Sr and Zn, a coarser mesh of k-points may change the gradient by up to a quarter, or by 0.04 × 10²¹ V/m² where it is small."]}, "run_times": {"this_property": ["r²SCAN single point with electric field gradients (14 atoms, 704 k-points): 39 s on 4 vCPUs (Intel Xeon).", "r²SCAN single point with electric field gradients on a coarser k-mesh as a check (14 atoms, 350 k-points): 33 s on 4 vCPUs (Intel Xeon).", "r²SCAN single point (14 atoms, 350 k-points): 40 s on 4 vCPUs (AMD EPYC).", "Together these used 7.5 vCPU-minutes."]}}